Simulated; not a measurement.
{"formula": "AgSbSO2F6", "space_group": "P2_1/c", "property": "effective masses", "method": {"name": "r²SCAN without spin–orbit coupling or phonons, as the bare bands' conductivity masses, averaged over each edge's carriers at 300 K", "program": "The DFT code and BoltzTraP2 26.3.1"}, "notes": ["A carrier's mass is the harmonic mean over directions.", "The distance to the next band is the least at one k-point, among the states within 0.1 eV of the edge.", "A density-of-states mass gives the effective density of states at 300 K, and can lie under the conductivity mass where a band isn't parabolic.", "Spin–orbit coupling on its heavy atoms can change the masses markedly.", "Values are capped at 50 mₑ. A heavier mass is only rough, and the interpolation's noise can make it far too light.", "Coordinates of k are in the reciprocal axes of the conventional cell.", "The remaining notes are on the crystal's structure and ground state.", "r²SCAN puts Cu's and Ag's filled d levels too high, so such a compound's gap is typically 1 to 2 eV too narrow, and can close.", "With spin–orbit coupling a gap in r²SCAN is usually too narrow, so it needn't be nearer the real one than the gap without."], "caution": "Some of these results are doubtful; see the notes after them.", "structure": {"cell": {"a": 7.535, "b": 8.099, "c": 13.231, "beta": 123.58}, "sites": [["Ag", "4e", 0.2068, 0.2426, 0.4666], ["Sb", "4e", 0.132, 0.7407, 0.3742], ["S", "4e", 0.5019, 0.575, 0.7259], ["O", "4e", 0.3639, 0.0459, 0.6449], ["O", "4e", 0.4174, 0.0707, 0.1508], ["F", "4e", 0.0789, 0.6925, 0.4958], ["F", "4e", 0.0698, 0.5344, 0.881], ["F", "4e", 0.1588, 0.2008, 0.2479], ["F", "4e", 0.1745, 0.714, 0.7481], ["F", "4e", 0.2005, 0.5146, 0.3747], ["F", "4e", 0.4245, 0.7188, 0.9928]], "relaxed_in": "r²SCAN", "starting_structure": "a calculated one from the Materials Project"}, "values": {"electron_mass_mₑ": 31, "electron_masses_by_direction_mₑ": {"along a": 19, "along b": 25, "normal to the ab plane": "over 50"}, "electron_density_of_states_mass_mₑ": 22, "effective_density_of_conduction_states_at_300_K_per_cm3": 2.5e+21, "conduction_bottom_at": "zone-boundary point k = (0.5, 0, −0.5)", "distance_to_the_next_conduction_band_eV": 0.0, "hole_mass_mₑ": 21, "hole_masses_by_direction_mₑ": {"along b": 15, "at 5° from a": 21, "at 5° from the normal to the ab plane": 39}, "hole_density_of_states_mass_mₑ": 26, "effective_density_of_valence_states_at_300_K_per_cm3": 3.4e+21, "valence_top_at": "zone-boundary point k = (0.5, 0, 0)", "distance_to_the_next_valence_band_eV": 0.0}, "ground_state": {"method": "r²SCAN", "program": "dft", "energy_above_hull_meV_per_atom": 1, "magnetic_order": "none"}, "notes_on_the_results": {"notes": ["The conduction band comes within 0.02 eV of its bottom at the zone-boundary point k = (0.5, 0, 0) too.", "Electrons, whose edge lies at the zone-boundary point k = (0.5, 0, −0.5): 18.8 mₑ along a, 24.6 along b and 250 normal to the ab plane, with a harmonic mean of 30.7. Their band comes within 0.02 eV of that edge at the zone-boundary point k = (0.5, 0, 0), where the gap counts as direct. Their density-of-states mass, with all bands and valleys, is 21.5 mₑ. Two bands meet at the edge.", "The remaining notes are on the crystal's structure and ground state.", "The ground state's band edges weren't searched for again with spin–orbit coupling, so its gap with that may be too wide."], "on_the_method": {"known_error": "We have no test on bands as narrow as its electrons' and holes', whose masses depend strongly on the functional, and whose real carriers often hop as small polarons."}}, "run_times": {"this_property": ["r²SCAN single point with band energies, 6 runs (44 atoms, 18 k-points): from 11 s (bands at 1 k-point) to 1.9 min (bands at 320 k-points) on 16 vCPUs (AMD EPYC), summing to 5.9 min.", "BoltzTraP2, band interpolation and Boltzmann transport (44 atoms, 21 bands, 295 irreducible k-points): 7 s on 4 vCPUs (AMD EPYC).", "Together these used 95 vCPU-minutes."]}}